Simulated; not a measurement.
{"formula": "Ba2Mg0.25Zn0.75TeO6", "space_group": "Fm-3m", "property": "random alloy", "of": {"alloy": "Ba2Mg1-xZnxTeO6", "x": 0.75}, "method": {"name": "r²SCAN on a special quasirandom cell of 120 atoms, at 0 K and without the entropy of mixing; the gap is HSE06's without spin–orbit coupling, self-consistent on one k-point, plus what a dense mesh adds in the end members, and with degenerate band edges averaged", "program": "The DFT code, and icet 4.0 for the arrangement", "known_error": "In our tests on 31 oxides and halides of Zn, Cd, Ga, In, Ge, Sn or Sb, HSE06's gap was nearly always narrower than the measured one, by 0.55 eV on average."}, "notes": ["In our tests two codes' mixing energies differed by up to 1.3 meV per atom, which here would be 0.07 eV in the interaction parameter.", "The cell holds only 3 Mg atoms, so it is a rough stand-in for a random alloy, above all for the bowing.", "The distances are means over each shared site's 6 nearest atoms."], "structure": {"cell": {"a": 8.145}, "sites": [["Ba", "8c", 0.25, 0.25, 0.25], [{"Mg": 0.25, "Zn": 0.75}, "4a", 0, 0, 0], ["Te", "4b", 0.5, 0.5, 0.5], ["O", "24e", 0.2617, 0, 0]], "relaxed_in": "r²SCAN", "starting_structure": "one between the relaxed Ba2MgTeO6 and Ba2ZnTeO6, both begun in the structure of Ba2MgTeO6, which is a calculated one from the Materials Cloud three-dimensional crystals database, as copied in the data set Massive Atomic Diversity"}, "values": {"band_gap_eV": 2.89, "band_gap_with_spin_orbit_eV": 2.9, "gap_type": "direct", "valence_top_at": "Γ", "conduction_bottom_at": "Γ", "bowing_at_this_x_eV": 0.28, "end_members_gaps_in_this_structure_eV": {"Ba2MgTeO6": 3.94, "Ba2ZnTeO6": 2.62}, "mixing_energy_meV_per_atom": -0.2, "interaction_parameter_eV_per_shared_site": -0.011, "formation_energy_eV_per_atom": -2.287, "density_g_per_cm3": 6.8, "volume_Å3_per_atom": 13.51, "volume_above_vegards_law_percent": 0.0, "mean_nearest_neighbour_distances_Å": {"Mg–O": 2.13, "Zn–O": 2.13}}, "ground_state": {"method": "r²SCAN", "program": "dft", "energy_above_hull_meV_per_atom": 0}, "notes_on_the_results": {"notes": ["The structure is the supercell's average, in Ba2MgTeO6's symmetry, and the atoms lie up to 0.01 Å from its sites. A learned potential took the relaxation's first steps, and DFT finished it.", "The formation energy is relative to bcc Ba, hcp Zn, hcp Mg, trigonal Te and O₂ molecules."]}, "run_times": {"this_property": ["r²SCAN single point, 3 runs (10 atoms): from 3 s (4×4×4 k-mesh) to 15 s (4×4×4 k-mesh, spin-polarised) on 4 vCPUs, summing to 23 s.", "r²SCAN relaxation (10 atoms, 4×4×4 k-mesh, 5 steps): 7 s on 4 vCPUs (Intel Xeon Platinum 8375C).", "r²SCAN single point with band energies, 2 runs (10 atoms, 4×4×4 k-mesh): 4 s (bands at 2 k-points) and 9 s (bands at 32 k-points) on 4 vCPUs (AMD EPYC 9R45).", "r²SCAN+SOC single point with band energies (10 atoms, 4×4×4 k-mesh, bands at 7 k-points): 7 s on 4 vCPUs (AMD EPYC 9R45).", "The learned potential PET-MAD, first guess at the structure, which DFT may not use (10 atoms): 15 s on 4 vCPUs (AMD EPYC).", "r²SCAN single point, 4 runs (10 atoms): from 8 s (4×4×4 k-mesh, spin-polarised) to 12 s (96 k-points) on 4 vCPUs (AMD EPYC), summing to 41 s.", "r²SCAN relaxation (10 atoms, 4×4×4 k-mesh, 4 steps): 9 s on 4 vCPUs (AMD EPYC).", "r²SCAN relaxation (120 atoms, 2×2×2 k-mesh, 4 steps): 83 s on 16 vCPUs (AMD EPYC).", "r²SCAN single point with band energies, 4 runs (10 atoms): from 5 s (4×4×4 k-mesh, bands at 2 k-points) to 9 s (4×4×4 k-mesh, bands at 32 k-points) on 4 vCPUs (AMD EPYC), summing to 26 s.", "r²SCAN single point with band energies (120 atoms, 1 k-point, bands at 1 k-point): 20 s on 16 vCPUs (AMD EPYC).", "The learned potential PET-MAD, relaxations of the shaken end members, with the choice of their supercell (120 atoms): 91 s on 4 vCPUs (AMD EPYC).", "HSE06 single point with band energies, 4 runs (10 atoms, bands at 1 k-point): from 7 s (4×4×4 k-mesh) to 13 s (12 k-points) on 16 vCPUs (AMD EPYC), summing to 40 s.", "icet and the learned potential PET-MAD, search for a special quasirandom structure, and its relaxation to start DFT from (120 atoms): 42 s on 4 vCPUs (AMD EPYC).", "r²SCAN+SOC single point with band energies, 2 runs (10 atoms, 12 k-points, bands at 1 k-point): 9 to 11 s each on 4 vCPUs (AMD EPYC).", "HSE06 single point with unfolded bands (120 atoms, 1 k-point, bands at 1 k-point): 18 min on 16 vCPUs (AMD EPYC).", "Together these used 5.7 vCPU-hours.", "Of these, the runs added for a random alloy's supercell (methods run: r²SCAN, a learned potential, HSE06, r²SCAN+SOC) used 5.7 vCPU-hours.", "A calculation may also rest on runs that weren't added for it.", "Its runs, timed or not, include those on its pure end members."]}}